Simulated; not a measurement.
{"property": "core-level binding energies and their shifts (XPS)", "surface": "α-cristobalite SiO₂(101) with 4.9 single silanols per nm²", "species": "What this step leaves on the surface.", "step": "First ligand exchange, on α-cristobalite SiO₂(101) with 4.9 single silanols per nm²: SiH₂(NHtBu)₂ binds at O–H and loses NHtBu as tBuNH₂", "equation": "O–H* + SiH₂(NHtBu)₂ → O–SiH₂(NHtBu)* + tBuNH₂", "notation": "A star marks what is bound to the surface. NHtBu is tert-butylamido.", "molecules": ["SiH₂(NHtBu)₂, bis(tert-butylamino)silane (BTBAS)", "tBuNH₂, tert-butylamine"], "structure_from": "r²SCAN+rVV10 in our DFT code relaxed it, after a search with a learned potential. In that functional the step's energy is -1.21 eV, where a negative one is downhill. That doesn't show that the step occurs, and the product may have lower forms.", "series": ["Core levels after a step on several surfaces: SiH₂(NHtBu)₂ binds at X–H and loses NHtBu as tBuNH₂, changing the surface", "Core levels after a step on α-cristobalite SiO₂(101) with 4.9 single silanols per nm²: SiH₂L₂ binds at O–H and loses L as HL, changing the ligand L", "Core levels after a step on α-cristobalite SiO₂(101) with 4.9 single silanols per nm²: SiH₂(NHtBu)₂ binds at O–H and loses L as HL, changing which ligand L reacts"], "slab": "The slab was cut from the bulk crystal, with two sheets of tetrahedra. Its lowest layers are held at the bulk's places, and their cut bonds are capped with H. Its top was annealed with the learned potential PET-MAD-S 1.6, and r²SCAN+rVV10 then chose among several forms. Here its cell has 64 O, 33 Si, 27 H, 4 C and N in all, on 1.63 nm², which makes 0.61 of the added species per nm².", "definition": "A binding energy is the energy that takes one electron out of that atom's core shell, with the other electrons relaxed and the nuclei held, as in the main line of an X-ray photoelectron spectrum (XPS). It counts from the clean face's vacuum level, with the substrate's own lines held where they are on the clean face, as spectra are aligned in practice. A measured spectrum counts from the sample's Fermi level, and so lies several eV lower, so it's the distances between the lines here, the substrate's included, that compare with one. A shift is this line less the other, so that a positive one is a higher binding energy. Its initial-state part is the change in the depth of the shell's Kohn–Sham level without a hole, and its final-state part is the rest, which is negative where the hole is better screened. Satellites, multiplets and vibrations are left out.", "method": "Plane-wave PAW DFT in VASP 6.6.1, in r²SCAN, HSE06 and PBEsol, all on that one structure, with a cutoff of 450 eV, real-space projectors, Gaussian smearing of 0.05 eV, the Γ point, and the Coulomb kernel cut off across the vacuum. The PAW files are O, Si_GW, H, C and N_GW. Each energy is the difference of two self-consistent total energies, with and without the hole (ΔSCF). The hole is spherical and has no spin, and the rest of the core is frozen. The runs have no spin. The electron leaves the slab. Our own classical correction turns the thin slab, with a hole in every cell, into a thick solid with one hole. It treats the hole as a charge in a layered dielectric (after Komsa and Pasquarello, Phys. Rev. Lett. 110, 095505, 2013), whose permittivity is the slab's own answer to a field in r²SCAN. With a hole the bands' fillings are held, with few or no empty bands, so VASP's warnings of too few bands and of their order are expected. The energy is minimised until a step gains under 3 meV, or for at most 16 steps (twice, if those still gain over 30), in PBEsol from the ground state's orbitals, and then in each other functional from the last one's. That aims at the state which grows out of the ground state, though where the hole pulls an empty level down, electrons can drift into it. Charges are Bader's, from critic2, and count the hole's own. They're only a rough guide to a shift, since a hole makes its atom's basin swell, and the border between two atoms of one element moves easily. So a species' gain of Bader electrons overstates what the hole draws from the slab, most of all where its atom is bonded to the surface. A bond here is a distance within about 0.4 Å of the sum of two covalent radii. For H that is 0.3 Å, so a line's fragment may be named without an H that bridges to the surface.", "scale": "The calculation gives only differences, so each functional is made to match one measured line of each element, which no shift depends on: Si 2p3/2 at 107.1 eV in SiH4 gas (our estimate from the 107.3 eV that Ozaki et al., 2016 give for Si 2p, which we take for the doublet's centre); N 1s at 405.52 eV in NH3 gas (as given by Jana and Herbert, 2023); C 1s at 290.84 eV in CH4 gas (as given by Wang and Chong, 2025); O 1s at 539.9 eV in H2O gas (as given by Ozaki et al., 2016).", "known_errors": "Our lab check was on OH, water and small molecules on oxides, half of them on TiO₂. r²SCAN missed 14 measured shifts between two lines of one element in one sample by 0.30 eV on average, or 11% of their mean size (HSE06 by 0.31 eV and PBEsol by 0.29 eV), and by 1.1 at most, and had the right sign in 14 of the 14 of 0.2 eV or more. It missed 4 distances between lines of unlike elements by 0.34 eV on average, or 0.16% (HSE06 by 0.26 eV and PBEsol by 0.53 eV), and by 0.5 at most. That met our own marks. It had no case like this one, with such a species on this sort of substrate, so these values' errors may be larger. On the molecules by which we chose the PAW files, r²SCAN's shifts differed on average from those of all-electron PySCF, whose whole core relaxes, by 0.18 eV for Si (7%; 6 molecules; 0.11 eV in the final-state part alone), 0.04 eV for N (1%; 8 molecules; 0.02 eV in the final-state part alone), 0.05 eV for C (1%; 10 molecules; 0.03 eV in the final-state part alone) and 0.03 eV for O (2%; 8 molecules; 0.05 eV in the final-state part alone). In tests on a few insulators and semiconductors, a line moved by 0.03 eV on average and 0.16 at most with the holes twice as far apart, at the same coverage (21 holes, in PBEsol); by 0.03 eV on average and 0.10 at most with a thicker slab (9 holes, in PBEsol); by 0.01 eV on average and 0.08 at most with a finer k-mesh (15 holes, in PBEsol); by 0.03 eV on average and 0.13 at most with a cutoff of 600 eV and exact projectors (9 holes, in r²SCAN). Between our thin slabs of one compound, the distance of the substrate's own lines from each other varies by up to about 0.4 eV (0.7 in SrTiO₃). No shift of a surface species from a free molecule was checked against measurements, and such a one also has the error of the face's vacuum level. The lines are for this coverage, and include the field of the species in the other cells. In three PBEsol tests outside metals, a quarter of the coverage moved a line by 0.14 to 0.37 eV, or 14 to 27% of the species' change to the vacuum level. A line also depends on its structure: bonds 0.02 Å shorter moved one molecule's Hf 4f by 0.22 eV.", "substrate": {"about": "Its own lines are of a hole on one atom near the clean slab's middle, which is only 4 Å under its outermost atoms, moved by their initial-state shifts to the mean of that element's atoms there.", "binding_energy_eV": {"Si 2p3/2": {"r²SCAN": 108.64, "HSE06": 108.69, "PBEsol": 108.4}, "O 1s": {"r²SCAN": 537.97, "HSE06": 537.95, "PBEsol": 537.94}}, "electronic_permittivity_in_the_slab's_middle_in_r²SCAN": 2.2, "change_of_the_vacuum_level_from_the_clean_face's_in_r²SCAN_eV": -0.42}, "lines": [{"line": "Si 2p3/2", "atom": "Si1", "which_is": "Si in C4H12NSi, bonded to 2 H and N, and to O of the surface", "atoms_like_it_with_itself": 1, "bond_lengths_ang": {"H": [1.48, 1.48], "N": [1.74], "surface O": [1.62]}, "height_over_the_clean_face's_outermost_heavy_atom_ang": 1.2, "binding_energy_eV": {"r²SCAN": 107.4, "HSE06": 107.43, "PBEsol": 107.28}, "shifts": [{"from": "the substrate's own line", "eV": {"r²SCAN": -1.25, "HSE06": -1.26, "PBEsol": -1.13}, "initial-state_part_in_r²SCAN_eV": -1.09, "final-state_part_in_r²SCAN_eV": -0.16}, {"from": "free SiH2(NHtBu)2's Si bonded to 2 H and 2 N", "eV": {"r²SCAN": 1.13, "HSE06": 1.12, "PBEsol": 1.06}, "initial-state_part_in_r²SCAN_eV": 1.53, "final-state_part_in_r²SCAN_eV": -0.4}], "in_r²SCAN": {"bader_charge_without_and_with_the_hole_e": [2.9, 2.52], "species'_gain_of_bader_electrons_with_the_hole": 0.22, "correction_for_the_hole's_images_already_included_eV": 2.22}}, {"line": "N 1s", "atom": "N2", "which_is": "N in C4H12NSi, bonded to H, C and Si", "atoms_like_it_with_itself": 1, "bond_lengths_ang": {"H": [1.02], "C": [1.49], "Si": [1.74]}, "hydrogen_bonds": ["accepted from O, 1.69 Å from the H", "donated to O, 2.19 Å from the H"], "height_over_the_clean_face's_outermost_heavy_atom_ang": 1.4, "binding_energy_eV": {"r²SCAN": 404.04, "HSE06": 404.08, "PBEsol": 404.14}, "shifts": [{"from": "free SiH2(NHtBu)2's N bonded to H, C and Si", "eV": {"r²SCAN": 0.49, "HSE06": 0.53, "PBEsol": 0.47}, "initial-state_part_in_r²SCAN_eV": 1.15, "final-state_part_in_r²SCAN_eV": -0.66}], "in_r²SCAN": {"bader_charge_without_and_with_the_hole_e": [-1.58, -1.36], "species'_gain_of_bader_electrons_with_the_hole": 0.14, "correction_for_the_hole's_images_already_included_eV": 2.25}}, {"line": "C 1s", "atom": "C3", "which_is": "C in C4H12NSi, bonded to N and 3 C", "atoms_like_it_with_itself": 1, "bond_lengths_ang": {"N": [1.49], "C": [1.53, 1.53, 1.53]}, "height_over_the_clean_face's_outermost_heavy_atom_ang": 2.7, "binding_energy_eV": {"r²SCAN": 291.67, "HSE06": 291.75, "PBEsol": 291.75}, "shifts": [{"from": "free SiH2(NHtBu)2's C bonded to N and 3 C", "eV": {"r²SCAN": 0.26, "HSE06": 0.28, "PBEsol": 0.24}, "initial-state_part_in_r²SCAN_eV": 0.75, "final-state_part_in_r²SCAN_eV": -0.49}], "in_r²SCAN": {"bader_charge_without_and_with_the_hole_e": [0.39, -0.71], "species'_gain_of_bader_electrons_with_the_hole": 0.08, "correction_for_the_hole's_images_already_included_eV": 2.34}}, {"line": "C 1s", "atom": "C4", "which_is": "C in C4H12NSi, bonded to 3 H and C", "atoms_like_it_with_itself": 3, "bond_lengths_ang": {"H": [1.09, 1.09, 1.09], "C": [1.53]}, "height_over_the_clean_face's_outermost_heavy_atom_ang": 3.5, "binding_energy_eV": {"r²SCAN": 290.29, "HSE06": 290.32, "PBEsol": 290.3}, "shifts": [{"from": "free SiH2(NHtBu)2's C bonded to 3 H and C", "eV": {"r²SCAN": 0.13, "HSE06": 0.14, "PBEsol": 0.12}, "initial-state_part_in_r²SCAN_eV": 0.56, "final-state_part_in_r²SCAN_eV": -0.43}], "in_r²SCAN": {"bader_charge_without_and_with_the_hole_e": [0.02, -1.1], "species'_gain_of_bader_electrons_with_the_hole": 0.07, "range_of_the_like_atoms'_initial-state_shifts_from_this_one_eV": [-0.05, 0.17], "correction_for_the_hole's_images_already_included_eV": 2.4}}, {"line": "O 1s", "atom": "O5", "which_is": "surface O bonded to Si, and to Si of the species", "atoms_like_it_with_itself": 1, "bond_lengths_ang": {"Si": [1.6], "species Si": [1.62]}, "height_over_the_clean_face's_outermost_heavy_atom_ang": -0.3, "binding_energy_eV": {"r²SCAN": 537.91, "HSE06": 537.85, "PBEsol": 537.89}, "shifts": [{"from": "the substrate's own line", "eV": {"r²SCAN": -0.06, "HSE06": -0.1, "PBEsol": -0.05}, "initial-state_part_in_r²SCAN_eV": -0.04, "final-state_part_in_r²SCAN_eV": -0.02}], "in_r²SCAN": {"bader_charge_without_and_with_the_hole_e": [-1.64, -0.91], "correction_for_the_hole's_images_already_included_eV": 2.09}}], "agreement_of_the_functionals": {"shifts_whose_sign_they_agree_on": 5, "shifts_whose_sign_they_disagree_on": 0, "other_shifts_within_0.1_eV_of_zero_in_one_or_more": 1, "their_mean_span": "0.06 eV, or 11% of the shifts' mean size"}, "clean_face's_top_atoms'_binding_energies_in_r²SCAN_eV": ["O bonded to H and Si, 0.3 Å deep: 538.52", "Si bonded to 4 O, 1.4 Å deep: 108.74", "O bonded to 2 Si, 1.3 Å deep: 538.13", "Si bonded to 4 O, 1.8 Å deep: 108.64", "O bonded to 2 Si, 1.9 Å deep: 538.04", "Si bonded to 4 O, 2.3 Å deep: 108.73", "O bonded to 2 Si, 2.9 Å deep: 537.98", "Si bonded to 4 O, 2.9 Å deep: 108.63"], "structure": {"about": "In Å, with z along the outward normal. The atoms with lines are numbered, and the rest of the species and the slab's nearest atoms follow.", "cell_ang": [[12.857, 0.0, 0.0], [-2.052, 12.692, 0.0], [0.0, 0.0, 23.0]], "atoms": ["Si1 0.00 0.00 0.00", "N2 1.22 1.23 0.14", "C3 1.65 1.85 1.43", "C4 2.49 0.86 2.23", "O5 0.18 -0.55 -1.52", "H 0.15 -1.13 0.95", "H -1.34 0.61 0.17", "C 0.40 2.25 2.21", "C 2.48 3.08 1.09", "H 0.69 2.75 3.13", "H -0.22 2.93 1.62", "H -0.20 1.37 2.48", "H 3.37 0.55 1.66", "H 2.83 1.31 3.16", "H 1.92 -0.04 2.48", "H 2.85 3.55 2.00", "H 1.90 3.81 0.53", "H 3.35 2.80 0.49", "H 2.05 0.94 -0.38", "Si 0.10 -1.11 -3.02", "H 0.44 2.46 -0.73", "O 3.80 -0.11 -1.18", "O 0.68 0.01 -4.03", "O 0.97 -2.46 -3.12", "O -1.41 -1.53 -3.41", "O -0.15 3.15 -1.18", "O 2.68 1.43 -2.98", "H -2.32 2.77 -1.25", "H 3.80 -1.07 -1.14", "Si 4.01 0.58 -2.64", "O 1.52 4.78 -2.54", "O -3.24 2.77 -1.55", "Si 1.49 1.42 -4.08", "O -2.71 0.69 -3.13", "Si 0.24 3.79 -2.60"]}, "run_times": ["the ground state of a slab in VASP, in PBEsol and then r²SCAN and then HSE06, with its answer to a field (129 atoms): 1,540 s on 16 vCPUs (Intel Xeon).", "a core hole of a slab in VASP, in PBEsol and then r²SCAN and then HSE06, 5 runs (129 atoms): 579 to 1,000 s each on 16 vCPUs (AMD EPYC)."]}